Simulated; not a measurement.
{"property": "hyperfine couplings of a paramagnetic defect, as ESR and ENDOR would see them", "host": "anatase TiO₂", "formula": "TiO2", "defect": "Bi on a site of Ti", "symbol": "Bi_Ti", "charge": 0, "spin_S": "1/2", "method": "Every coupling is calculated by DFT, and not measured, in the plane-wave PAW program VASP 6.6.1 (a patched build), with the tensors as in Szász, Hornos, Marsman and Gali (Phys. Rev. B 88, 075202). Each is under its method's name: the screened hybrid HSE06; DD-PBE0, an unscreened hybrid with a share of 1/ε∞ = 0.166 of exact exchange (with ε∞ from r²SCAN in our DFT code); the meta-GGA r²SCAN; or the GGA PBEsol. With less exact exchange a trapped carrier tends to spread further. The cell has 162 sites, on r²SCAN's lattice from our DFT code, with the Γ point alone, a cutoff of 400 eV and the PAW files Bi_d, O and Ti_sv. The starting structure and the spin came from an earlier search over sites, shapes and spins, in r²SCAN and HSE06 in our DFT code. HSE06 relaxed it at that spin, aiming at forces under 0.05 eV/Å. Each method was then made self-consistent at that one structure and spin, from HSE06's orbitals. The contact term includes VASP's perturbative term for the core's polarisation at O and Ti, which VASP finds with a GGA's potential in every method. It leaves out the frozen core's polarisation at Bi. No quadrupole coupling is given for Bi, as the field gradient there depends too much on the PAW file or on spin–orbit coupling. The calculation is scalar-relativistic, with no spin–orbit coupling, and so has no g shift and no orbital term. It has no vibrations either. Nuclear spins, moments and abundances are from EasySpin's table, after Stone (IAEA INDC(NDS)-0658 and 0650).", "lab_check": "For nuclei other than transition-metal guests' own, the method passed its check against 73 measured couplings of 45 centres: HSE06's median error in a coupling's size was 7%, with 65 within 30%. DD-PBE0's was 7%, r²SCAN's 10% and PBEsol's 19%. HSE06's median error in 16 measured quadrupole couplings' sizes was 8%, and 58 of 71 centres had the point group of their source's model. Signs weren't checked, and many of the measured values were read from abstracts or from others' tables. Another 8 measured centres have no finished calculation.", "known_error": "In tests in HSE06 on a few centres, the largest coupling of the atom with the most spin changed by up to 7% in a cell twice as large (5 centres, in SiC, AlN, Si₃N₄ and HfO₂), by up to 3% with a higher cutoff and finer grids (9 centres), and by under 1% when relaxed further (10). In the first two of those tests, weaker couplings changed by up to 11% and 6%. All of those were at the Γ point. For five more centres in smaller cells of InGaZnO₄, In₂O₃ and ZnO, three of them at a mean-value point, the higher cutoff and finer grids changed none by over 4%. In narrower gaps the spin reaches further, and the errors are larger: for Se⁺ in Si, in PBEsol, 512 sites on a mesh changed the nearest Si's coupling by about 20%, and a weaker one by over a factor of two. Each PAW file was tested on a few small radicals or free ions, against all-electron X2C in PySCF in the same functional, with the coupling's operator by our own code. Each isotope below has VASP's error in a for the worst test with s-like spin, and for the worst with pure p or d spin, whose a comes from polarisation alone, where there was such a test. Those errors are percentages of the all-electron HSE06 value, and a positive one lies on the side away from zero. With p or d spin, much of r²SCAN's and PBEsol's difference from HSE06 in a is this error in the core's treatment, so b and the atoms' spins compare the functionals more fairly. The field gradients weren't tested in that way. Quadrupole couplings of B, Zn, Ga, Ge and In may be somewhat off. Searching 47 defects again, with three times the random moves, found a state that was over 0.1 eV lower at 5 of their 154 stable charges (3%), all in oxides.", "definitions": "Couplings are for H = S·A·I, with the state's whole spin S, and include the sign of the isotope's magnetic moment. The isotropic part a is the contact term. The axial part b is half of the dipolar principal value of largest size, so an axial tensor has a + 2b along its axis and a − b across it. At g = 2, 28.0 MHz splits a line by 1 mT. Vzz is the electric field gradient's principal value of largest size, and η is |Vxx − Vyy|/|Vzz|. In the methods other than HSE06, b and Vzz are from the principal values whose axes lie nearest to HSE06's. An atom's spin is the net spin, in electrons, of all the space that is nearer to it than to any other atom, so a vacancy's is shared among its neighbours. The parts by angular momentum are those within its PAW sphere, which misses much of a diffuse orbital and can take in some of a neighbour's. Places are in Å from the defect's middle. They and the axes are in the Cartesian frame of the primitive cell below. A small v is a vacancy.", "notes": ["In the search this charge was never the lowest, at any Fermi level in the gap, so it would be seen only out of equilibrium, as after light or irradiation."], "structure_in_HSE06": {"in_words": "One Bi lies on a 6-fold site of Ti, with 6 O at 2.11 to 2.18 Å.", "atoms_as_element_x_y_z_spin": ["Bi 0.00 0.00 0.00 0.22", "O -0.01 -2.04 -0.55 0.08", "O 2.04 -0.01 0.55 0.08", "O 0.02 2.04 -0.55 0.08", "O -2.04 0.01 0.55 0.08", "O 0.00 0.00 -2.18 0.11", "O 0.00 0.00 2.18 0.11"]}, "spin_on_all_atoms_by_element": {"HSE06": {"Bi": 0.22, "O": 0.64, "Ti": 0.13}, "DD-PBE0": {"Bi": 0.21, "O": 0.64, "Ti": 0.15}, "r²SCAN": {"Bi": 0.2, "O": 0.63, "Ti": 0.16}, "PBEsol": {"Bi": 0.18, "O": 0.64, "Ti": 0.18}}, "isotopes": {"²⁰⁹Bi": {"I": "9/2", "γ/2π_MHz/T": 6.962, "Q_barn": -0.516, "natural_abundance_percent": 100.0, "tests_on_radicals": {"with s-like spin": {"all_electron_a_in_HSE06_MHz": 4787, "VASP's_error_percent": {"HSE06": 11, "r²SCAN": 16, "PBEsol": 15}}, "with pure p spin": {"all_electron_a_in_HSE06_MHz": -1416, "VASP's_error_percent": {"HSE06": 11, "r²SCAN": 11, "PBEsol": 9}}, "VASP's_error_in_b_in_HSE06_percent": 3}}, "¹⁷O": {"I": "5/2", "γ/2π_MHz/T": -5.774, "Q_barn": -0.0256, "natural_abundance_percent": 0.038, "tests_on_radicals": {"with s-like spin": {"all_electron_a_in_HSE06_MHz": -275, "VASP's_error_percent": {"HSE06": 3, "r²SCAN": 15, "PBEsol": 6}}, "with pure p spin": {"all_electron_a_in_HSE06_MHz": -58.8, "VASP's_error_percent": {"HSE06": 5, "r²SCAN": 69, "PBEsol": 19}}, "VASP's_error_in_b_in_HSE06_percent": 2}}, "⁴⁷Ti": {"I": "5/2", "γ/2π_MHz/T": -2.404, "Q_barn": 0.302, "natural_abundance_percent": 7.44, "tests_on_radicals": {"with pure d spin": {"all_electron_a_in_HSE06_MHz": 54.8, "VASP's_error_percent": {"HSE06": 21, "r²SCAN": -7}}, "with s-like spin": {"all_electron_a_in_HSE06_MHz": -40.1, "VASP's_error_percent": {"HSE06": -18, "r²SCAN": 28, "PBEsol": -20}}, "VASP's_error_in_b_in_HSE06_percent": 6}}}, "about_the_shells": "No symmetry was imposed on the runs. The approximate point group has those of the crystal's operations that keep the nearby atoms within 0.07 Å (0.2 Å in a flexible network, if its bonds match), and the main spins and their couplings within 15%, in HSE06 or on a mesh if one was run. Spins and tensors are averaged over it, since the supercell and its k-point often have less symmetry than the defect. Where they split like nuclei by more than that, the group found is too low. A shell is the nuclei of one element that lie about as far from the defect's middle and whose principal values match within about 5% of the largest, by symmetry or by chance. Its values are their mean, and its place, neighbours and axis are those of one of them. Only the defect's own atoms, those with the most spin and the most strongly coupled are given, and none that lies nearly as close to the defect's image in the next cell. The values are for one frozen structure, whose spin can be gathered on fewer atoms than ESR finds. A real centre that hops or tunnels between like distortions shows their average, and one on another of the host's sites may differ.", "approximate_point_group": "D2d", "shells": [{"nucleus": "²⁰⁹Bi", "count": 1, "role": "the defect's own and the one with the most spin in HSE06", "place_Å": "0.00 0.00 0.00", "neighbours": "6 O at 2.11 to 2.18 Å", "spin_on_each_atom": {"HSE06": 0.224, "DD-PBE0": 0.212, "r²SCAN": 0.203, "PBEsol": 0.183}, "spin_in_its_sphere_in_HSE06": {"s": 0.257, "p": -0.025, "d": -0.002}, "isotropic_a_MHz": {"HSE06": 29343, "DD-PBE0": 27530, "r²SCAN": 27429, "PBEsol": 23287}, "axial_b_MHz": {"HSE06": -9.78, "DD-PBE0": -8.0, "r²SCAN": -5.75, "PBEsol": -3.55}, "principal_values_in_HSE06_MHz": [29353, 29353, 29324]}, {"nucleus": "¹⁷O", "count": 4, "place_Å": "-0.01 -2.04 -0.55", "from_the_nearest_atom_with_the_most_spin_Å": 2.11, "neighbours": "2 Ti at 1.89 to 1.96 Å and 1 Bi at 2.11 Å", "spin_on_each_atom": {"HSE06": 0.081, "DD-PBE0": 0.079, "r²SCAN": 0.077, "PBEsol": 0.074}, "spin_in_its_sphere_in_HSE06": {"s": 0.007, "p": 0.067}, "isotropic_a_MHz": {"HSE06": -61.1, "DD-PBE0": -55.8, "r²SCAN": -57.3, "PBEsol": -44.6}, "core's_part_of_a_in_HSE06_MHz": 10.4, "axial_b_MHz": {"HSE06": -13.3, "DD-PBE0": -12.8, "r²SCAN": -12.5, "PBEsol": -11.4}, "principal_values_in_HSE06_MHz": [-87.6, -48.0, -47.6], "axis_of_b_in_HSE06": "0.00 0.86 0.52", "quadrupole_coupling_eQVzz/h_MHz": {"HSE06": -3.5, "DD-PBE0": -3.47, "r²SCAN": -3.4, "PBEsol": -3.38}, "η_in_HSE06": 0.34}, {"nucleus": "¹⁷O", "count": 2, "place_Å": "0.00 0.00 -2.18", "from_the_nearest_atom_with_the_most_spin_Å": 2.18, "neighbours": "2 Ti at 1.97 to 1.99 Å and 1 Bi at 2.18 Å", "spin_on_each_atom": {"HSE06": 0.114, "DD-PBE0": 0.111, "r²SCAN": 0.107, "PBEsol": 0.102}, "spin_in_its_sphere_in_HSE06": {"s": 0.004, "p": 0.095}, "isotropic_a_MHz": {"HSE06": -25.3, "DD-PBE0": -21.1, "r²SCAN": -26.5, "PBEsol": -13.4}, "core's_part_of_a_in_HSE06_MHz": 15.9, "axial_b_MHz": {"HSE06": -18.9, "DD-PBE0": -18.1, "r²SCAN": -17.4, "PBEsol": -15.6}, "principal_values_in_HSE06_MHz": [-63.0, -6.48, -6.37], "axis_of_b_in_HSE06": "0.00 0.00 1.00", "quadrupole_coupling_eQVzz/h_MHz": {"HSE06": 3.7, "DD-PBE0": 3.56, "r²SCAN": 3.37, "PBEsol": 3.16}, "η_in_HSE06": 0.47}, {"nucleus": "¹⁷O", "count": 4, "place_Å": "0.00 -3.84 -2.05", "from_the_nearest_atom_with_the_most_spin_Å": 4.35, "neighbours": "3 Ti at 1.88 to 2.04 Å", "spin_on_each_atom": {"HSE06": 0.013, "DD-PBE0": 0.014, "r²SCAN": 0.015, "PBEsol": 0.017}, "spin_in_its_sphere_in_HSE06": {"s": 0.001, "p": 0.01}, "isotropic_a_MHz": {"HSE06": -5.24, "DD-PBE0": -5.07, "r²SCAN": -5.98, "PBEsol": -4.77}, "core's_part_of_a_in_HSE06_MHz": 1.72, "axial_b_MHz": {"HSE06": -2.29, "DD-PBE0": -2.42, "r²SCAN": -2.55, "PBEsol": -2.75}, "principal_values_in_HSE06_MHz": [-9.82, -2.97, -2.92], "axis_of_b_in_HSE06": "0.00 0.84 0.54", "quadrupole_coupling_eQVzz/h_MHz": {"HSE06": -1.32, "DD-PBE0": -1.22, "r²SCAN": -1.08, "PBEsol": -0.92}, "η_in_HSE06": 0.75}, {"nucleus": "¹⁷O", "count": 4, "place_Å": "-1.91 0.00 4.43", "from_the_nearest_atom_with_the_most_spin_Å": 4.83, "neighbours": "3 Ti at 1.93 to 1.95 Å", "spin_on_each_atom": {"HSE06": 0.006, "DD-PBE0": 0.007, "r²SCAN": 0.007, "PBEsol": 0.009}, "spin_in_its_sphere_in_HSE06": {"p": 0.005}, "isotropic_a_MHz": {"HSE06": -1.14, "DD-PBE0": -1.08, "r²SCAN": -1.55, "PBEsol": -0.92}, "core's_part_of_a_in_HSE06_MHz": 0.86, "axial_b_MHz": {"HSE06": -1.15, "DD-PBE0": -1.22, "r²SCAN": -1.3, "PBEsol": -1.38}, "principal_values_in_HSE06_MHz": [-3.43, 0.03, -0.02], "axis_of_b_in_HSE06": "0.89 0.00 -0.46", "quadrupole_coupling_eQVzz/h_MHz": {"HSE06": -1.53, "DD-PBE0": -1.43, "r²SCAN": -1.28, "PBEsol": -1.16}, "η_in_HSE06": 0.28}, {"nucleus": "⁴⁷Ti", "count": 4, "place_Å": "0.00 -1.95 -2.51", "from_the_nearest_atom_with_the_most_spin_Å": 3.17, "neighbours": "6 O at 1.93 to 1.97 Å", "spin_on_each_atom": {"HSE06": 0.012, "DD-PBE0": 0.015, "r²SCAN": 0.016, "PBEsol": 0.019}, "spin_in_its_sphere_in_HSE06": {"p": -0.001, "d": 0.012}, "isotropic_a_MHz": {"HSE06": 2.28, "DD-PBE0": 2.21, "r²SCAN": 2.3, "PBEsol": 2.05}, "core's_part_of_a_in_HSE06_MHz": 0.74, "axial_b_MHz": {"HSE06": 0.32, "DD-PBE0": 0.36, "r²SCAN": 0.4, "PBEsol": 0.45}, "principal_values_in_HSE06_MHz": [2.91, 2.05, 1.88], "axis_of_b_in_HSE06": "1.00 0.00 0.00", "quadrupole_coupling_eQVzz/h_MHz": {"HSE06": 15.4, "DD-PBE0": 15.3, "r²SCAN": 15.3, "PBEsol": 14.9}, "η_in_HSE06": 0.6}, {"nucleus": "⁴⁷Ti", "count": 4, "place_Å": "-5.69 -0.01 2.44", "from_the_nearest_atom_with_the_most_spin_Å": 6.19, "neighbours": "6 O at 1.88 to 1.99 Å", "spin_on_each_atom": {"HSE06": 0.002, "DD-PBE0": 0.002, "r²SCAN": 0.003, "PBEsol": 0.003}, "spin_in_its_sphere_in_HSE06": {"p": 0.001, "d": 0.001}, "isotropic_a_MHz": {"HSE06": -1.82, "DD-PBE0": -1.97, "r²SCAN": -2.29, "PBEsol": -2.3}, "core's_part_of_a_in_HSE06_MHz": 0.09, "axial_b_MHz": {"HSE06": -0.18, "DD-PBE0": -0.19, "r²SCAN": -0.21, "PBEsol": -0.25}, "principal_values_in_HSE06_MHz": [-2.18, -1.7, -1.58], "axis_of_b_in_HSE06": "0.97 0.00 -0.24", "quadrupole_coupling_eQVzz/h_MHz": {"HSE06": -10.5, "DD-PBE0": -10.4, "r²SCAN": -10.4, "PBEsol": -10.4}, "η_in_HSE06": 0.41}, {"nucleus": "⁴⁷Ti", "count": 4, "place_Å": "-3.85 0.00 0.02", "from_the_nearest_atom_with_the_most_spin_Å": 3.85, "neighbours": "6 O at 1.89 to 2.04 Å", "spin_on_each_atom": {"HSE06": 0.018, "DD-PBE0": 0.019, "r²SCAN": 0.021, "PBEsol": 0.021}, "spin_in_its_sphere_in_HSE06": {"p": 0.001, "d": 0.019}, "isotropic_a_MHz": {"HSE06": 0.36, "DD-PBE0": 0.46, "r²SCAN": 0.24, "PBEsol": 0.77}, "core's_part_of_a_in_HSE06_MHz": 1.19, "axial_b_MHz": {"HSE06": 0.43, "DD-PBE0": 0.45, "r²SCAN": 0.47, "PBEsol": 0.49}, "principal_values_in_HSE06_MHz": [1.22, -0.49, 0.35], "quadrupole_coupling_eQVzz/h_MHz": {"HSE06": -22.6, "DD-PBE0": -22.7, "r²SCAN": -23.0, "PBEsol": -23.0}, "η_in_HSE06": 0.47}], "agreement_between_methods": {"about": "Each is against HSE06. The overlap is 1 − Σ|s − s′|/Σ(|s| + |s′|) over all atoms, and is 1 where their spins are the same. The counts and the mean are over the shells above that have a principal value of 5 MHz or more in HSE06, and the mean is of the changes' sizes, in the principal value whose axis lies nearest to that of HSE06's largest.", "DD-PBE0": {"overlap_of_the_atoms'_spins": 0.97, "shells_with_the_same_sign_of_a": "4 of 4", "same_strongest_shell": true, "mean_change_in_the_largest_principal_value_percent": 6}, "r²SCAN": {"overlap_of_the_atoms'_spins": 0.95, "shells_with_the_same_sign_of_a": "4 of 4", "same_strongest_shell": true, "mean_change_in_the_largest_principal_value_percent": 7}, "PBEsol": {"overlap_of_the_atoms'_spins": 0.91, "shells_with_the_same_sign_of_a": "4 of 4", "same_strongest_shell": true, "mean_change_in_the_largest_principal_value_percent": 19}}, "host_crystal": {"space_group": "I4_1/amd", "primitive_cell_Å": ["-3.7775 0.0000 0.0000", "0.0000 -3.7775 0.0000", "1.8888 1.8888 4.7904"], "supercell_matrix": [[2, -1, 2], [1, -2, -2], [4, 1, 1]], "nearest_image_Å": 12.8}, "run_times": ["a rough start in PBEsol or PBEsol+U, an HSE06 relaxation, and the couplings in HSE06 and then in the three other methods, in VASP (162 atoms): 6,480 s on 16 vCPUs (AMD EPYC)."]}